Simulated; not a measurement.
{"formula": "BaYb2NiO5", "space_group": "Immm", "property": "Bader charges", "method": {"name": "r²SCAN+U (U = 2.4 eV on Ni), with Bader's analysis of the density", "program": "our DFT code", "known_error": "In our tests on over 100 crystals, our DFT code's and VASP's mean charges of an element differed by 0.01 e in the median, and by about 0.3 e at most, in perchlorates, where our DFT code's match a calculation with all the electrons."}, "notes": ["Sites are numbered by element in the order of the structure's list, and are given only where an element's atoms differ by 0.05 e or more.", "A Bader charge is not an oxidation state: in a salt it's usually smaller, and in an alloy it also counts how the atoms share the space.", "Our own script averages the atoms' charges, and gives any maximum of the density on a bond between two like atoms of a non-metal or metalloid to those atoms.", "The values leave out spin–orbit coupling.", "The remaining notes are on the crystal's structure and ground state.", "A real form can lie above another if it is made at high pressure or temperature. DFT can also misrank two forms, as r²SCAN puts rutile above anatase, and hcp Co above bcc.", "r²SCAN binds trivalent Yb too weakly, by about 0.6 eV for each Yb atom beyond its usual error, and divalent YbCl₂ by 0.4, in our tests against measurement. It also puts Yb's filled 4f levels too high, which narrows the gap of a compound of divalent Yb or closes it.", "Beside the open 4f shell of trivalent Ce, Eu or Yb, the gap in r²SCAN+U usually opens at the 4f levels, and was 4 to 8 times too narrow in our tests on five oxides.", "r²SCAN+U can choose the wrong magnetic order, or give one to a crystal that really has none."], "structure": {"cell": {"a": 3.748, "b": 5.688, "c": 11.195}, "sites": [["Ba", "2a", 0, 0, 0], ["Yb", "4j", 0.5, 0, 0.2968], ["Ni", "2c", 0.5, 0.5, 0], ["O", "2d", 0.5, 0, 0.5], ["O", "8l", 0, 0.2394, 0.3496]], "relaxed_in": "r²SCAN+U (U = 2.4 eV on Ni)", "starting_structure": "a measured one from the Crystallography Open Database"}, "values": {"mean_charges_e": {"Ba": 1.54, "Yb": 2.1, "Ni": 1.26, "O": -1.4}, "charges_of_unlike_sites_e": {"O1": -1.36, "O2": -1.41}, "mean_basin_volumes_Å3": {"Ba": 22.6, "Yb": 12.2, "Ni": 8.3, "O": 12.8}}, "ground_state": {"method": "r²SCAN+U", "program": "our DFT code", "energy_above_hull_meV_per_atom": 21, "magnetic_order": "antiferromagnetic"}, "notes_on_the_results": {"notes": ["The remaining notes are on the crystal's structure and ground state.", "Another structure of this formula, a measured one (COD 1006038) in space group Pnma, lies 21 meV per atom below the crystal."]}, "run_times": {"this_property": ["Our DFT code, r²SCAN+U single point with Bader charges (18 atoms, 240 k-points, spin-polarised): 6.8 min on 32 vCPUs (AMD EPYC)."]}}